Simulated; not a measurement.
{"formula": "CrRu3", "space_group": "P6_3/mmc", "property": "relaxed structure and formation energy", "method": {"name": "r²SCAN", "program": "dft", "known_error": "On magnetic metals in our tests, it missed measured formation enthalpies by 0.08 eV per atom and volumes by 2% on average. Its competing phases and elements may have used any of our builds. Put on one zero, their energies agreed within 0.13 meV per atom in nine of ten, but about one magnetic run in fifty ended in another state."}, "notes": ["A learned potential took the relaxation's first steps, and DFT finished it. No distortion of lower symmetry was looked for, except any that an order of spins or orbitals brings, so the crystal may be unstable against one.", "The hull is built from a list of measured and predicted phases of these elements, in the same method. Most of those were relaxed by a learned potential and then loosely by DFT, which in a few left the potential's cell as it was.", "In our tests the cohesive energies of 22 transition metals missed by 0.4 eV per atom on average, and a compound carries its elements' errors in proportion.", "The states at the Fermi level are averaged over about 0.1 eV.", "The formation energy is relative to antiferromagnetic bcc Cr and hcp Ru.", "Our list of phases has no other structure of this formula, so none was compared.", "r²SCAN puts the magnetic metals Cr, Fe and Co too low in energy beside many of their compounds, so one that has been made can seem unstable, most of all where that element is among its competing phases. In our tests, the formation energies of CoSb, Co₂P, Zr₂Co, HfCo₂, FeGe, FeSi and Cr₃Si lay about 0.1 to 0.2 eV per atom above measured ones, but those of Pt's alloys with Cr or Fe (CrPt₃, FePt, FePt₃ and Fe₃Pt) lay about as far below.", "r²SCAN can give a metal moments that are too large, or that the real one lacks, and can choose the wrong order."], "values": {"formation_energy_eV_per_atom": 0.041, "energy_above_hull_meV_per_atom": 41, "cohesive_energy_eV_per_atom": 5.55, "band_gap_eV": 0.0, "states_at_fermi_level_per_eV_per_atom": 0.76, "unenhanced_sommerfeld_coefficient_mJ_per_K2_per_mol_of_atoms": 1.8, "density_g_per_cm3": 11.0, "volume_Å3_per_atom": 13.41, "magnetic_order": "ferrimagnetic", "kind_of_order_is_decided_in_this_method": true, "net_moment_μB_per_formula_unit": 0.8, "dimensions_of_bonding": 3, "is_polar": false, "nearest_neighbours_Å": {"Cr–Ru": 2.63}, "neighbours": {"Cr": "12 Ru (6 at 2.63 and 6 at 2.70 Å) [anticuboctahedron]", "Ru": "4 Cr (2 at 2.63 and 2 at 2.70 Å) and 8 Ru (4 at 2.64, 2 at 2.68 and 2 at 2.72 Å) [anticuboctahedron]"}, "shortest_distances_of_other_pairs_Å": {"Cr–Cr": 3.77}, "lowest_mixture_of_other_formulas": [{"formula": "Ru", "share_of_atoms": 0.75}, {"formula": "Cr", "share_of_atoms": 0.25}], "energy_above_that_mixture_meV_per_atom": 41}, "structure": {"cell": {"a": 5.392, "c": 4.26}, "sites": [["Cr", "2c", "1/3", "2/3", 0.25], ["Ru", "6h", 0.8322, 0.6644, 0.25]], "relaxed_in": "r²SCAN", "before_relaxation": {"source": "a calculated one, made by putting other elements into a structure from the Materials Project or the Crystallography Open Database and relaxing it with the learned potential PET-OMat", "space_group": "P6_3/mmc", "cell": {"a": 5.391, "c": 4.227}, "sites": [["Cr", "2c", "1/3", "2/3", 0.25], ["Ru", "6h", 0.83, 0.66, 0.25]]}}, "notes_on_the_results": {"notes": ["The relaxed crystal is itself among the listed phases, one built by analogy with a form of MnRu₃."]}, "run_times": {"relaxation_and_ground_state": ["The learned potential PET-OMat, first guess at the structure, which DFT may not use (8 atoms): 12 s on 4 vCPUs (AMD EPYC).", "r²SCAN single point, 2 runs (8 atoms, spin-polarised): 11 s (150 k-points) and 13 s (392 k-points, light settings) on 4 vCPUs (AMD EPYC 9R45).", "r²SCAN relaxation, 2 runs (spin-polarised): 14 s (8 atoms, 441 k-points, 8 steps) and 63 s (16 atoms, 245 k-points, 6 steps) on 4 vCPUs.", "r²SCAN single point, 10 runs: from 4 s (8 atoms, 392 k-points, light settings) to 36 s (16 atoms, 450 k-points, spin-polarised) on 4 vCPUs, summing to 2.9 min.", "r²SCAN single point with band energies (8 atoms, 972 k-points, bands at 171 k-points, spin-polarised): 41 s on 4 vCPUs (Intel Xeon 6975P-C).", "Together these used 22 vCPU-minutes."]}}